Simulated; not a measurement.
{"formula": "Pd2AgGa2", "space_group": "P4/mbm", "property": "electric field gradients and quadrupole couplings", "method": {"name": "r²SCAN", "program": "our DFT code", "known_error": "In our tests on 74 crystals, 83 quadrupole couplings of various elements lay typically 10% from the measured ones, and within 25% four times in five, though small ones can be far off."}, "notes": ["The gradients are for atoms at rest. Vzz is the tensor's principal value of largest size. A coupling is the size of eQVzz/h, for the isotope's tabulated quadrupole moment Q (Stone, IAEA, INDC(NDS)-0833, 2021).", "The gradient at Pd is what is left of large parts that cancel. In our repeats of gradients over 0.3 × 10²¹ V/m² that passed our other checks, our DFT code's and VASP's sizes differed by over a quarter at 3 of 36 sites of Pd and 12 of 55 of Pt."], "caution": "Some of these results are doubtful; see the notes after them.", "values": {"sites": {"Pd": {"Vzz_1e21_V_per_m2": -4.61, "asymmetry": 0.12, "isotope": "105Pd", "quadrupole_coupling_size_MHz": 73.6, "highest_NQR_line_MHz": 22.0}, "Ag": {"Vzz_1e21_V_per_m2": 1.43, "asymmetry": 0.0}, "Ga": {"Vzz_1e21_V_per_m2": -3.87, "asymmetry": 0.17, "Vzz_axis": "at right angles to c", "isotope": "69Ga", "quadrupole_coupling_size_MHz": 16.0, "highest_NQR_line_MHz": 8.04}}}, "structure": {"cell": {"a": 7.215, "c": 2.956}, "sites": [["Pd", "4g", 0.1521, 0.6521, 0], ["Ag", "2b", 0, 0, 0.5], ["Ga", "4h", 0.3563, 0.8563, 0.5]], "relaxed_in": "r²SCAN", "starting_structure": "a calculated one from the Alexandria database"}, "ground_state": {"method": "r²SCAN", "program": "our DFT code", "energy_above_hull_meV_per_atom": 50, "magnetic_order": "none"}, "notes_on_the_results": {"notes": ["By Löwdin's projections, Ga's p orbital along the axis of Vzz holds 0.82 electrons, and the two across it 0.78 each on average. These counts move charge from anions to cations, so they compare only between sites with like neighbours, and to about 0.03 electron. In our tests an imbalance of under 0.2 electron followed the gradient poorly.", "At Pd and Ag, a coarser mesh of k-points may change the gradient by up to a quarter, or by 0.04 × 10²¹ V/m² where it is small."]}, "run_times": {"this_property": ["Our DFT code, r²SCAN single point with electric field gradients (10 atoms, 2,432 k-points): 14 s on 16 vCPUs (AMD EPYC).", "Our DFT code, r²SCAN single point with electric field gradients (10 atoms, 1,200 k-points): 33 s on 4 vCPUs (AMD EPYC).", "Our DFT code, r²SCAN single point (10 atoms, 550 k-points): 25 s on 4 vCPUs (AMD EPYC).", "Together these used 7.6 vCPU-minutes."]}}